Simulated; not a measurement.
{"formula": "Cu3SeI", "space_group": "P1", "property": "Bader charges", "method": {"name": "r²SCAN+rVV10, with Bader's analysis of the density", "program": "our DFT code", "known_error": "In our tests on over 100 crystals, our DFT code's and VASP's mean charges of an element differed by 0.01 e in the median, and by about 0.3 e at most, in perchlorates, where our DFT code's match a calculation with all the electrons."}, "notes": ["Sites are numbered by element in the order of the structure's list, and are given only where an element's atoms differ by 0.05 e or more.", "A Bader charge is not an oxidation state: in a salt it's usually smaller, and in an alloy it also counts how the atoms share the space.", "Our own script averages the atoms' charges, and gives any maximum of the density on a bond between two like atoms of a non-metal or metalloid to those atoms.", "The values leave out spin–orbit coupling.", "The remaining notes are on the crystal's structure and ground state.", "r²SCAN binds monovalent Cu in halides too weakly against divalent Cu and the metal, by 0.3 to 0.5 eV for each Cu atom in our tests against measurement. So it makes the real CuCl, CuBr and CuI unstable, and halides with less Cu too stable.", "r²SCAN+rVV10 puts Cu's and Ag's filled d levels too high, so such a compound's gap is typically 0.6 to 1.1 eV too narrow, and can close."], "structure": {"cell": {"a": 3.937, "b": 4.201, "c": 6.998, "alpha": 87.69, "beta": 88.51, "gamma": 62.25}, "sites": [["Cu", "1a", 0, 0, 0], ["Cu", "1a", 0.3026, 0.3734, 0.1124], ["Cu", "1a", 0.6917, 0.6291, 0.8557], ["Se", "1a", 0.6072, 0.748, 0.1908], ["I", "1a", 0.9034, 0.0806, 0.6376]], "relaxed_in": "r²SCAN+rVV10", "starting_structure": "a calculated one from the Alexandria database"}, "values": {"mean_charges_e": {"Cu": 0.3, "Se": -0.56, "I": -0.33}, "charges_of_unlike_sites_e": {"Cu1": 0.25, "Cu2": 0.31, "Cu3": 0.34}, "mean_basin_volumes_Å3": {"Cu": 13.2, "Se": 24.9, "I": 37.8}}, "ground_state": {"method": "r²SCAN+rVV10", "program": "our DFT code", "energy_above_hull_meV_per_atom": 48, "magnetic_order": "none"}, "run_times": {"this_property": ["Our DFT code, r²SCAN+rVV10 single point with Bader charges (5 atoms, 432 k-points): 24 s on 16 vCPUs (Intel Xeon)."]}}